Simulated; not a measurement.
{"material": "amorphous Ta₆₇Hf₂₇Zr₆ oxide", "family": "optical oxide films and glasses", "design": {"base": "Ta", "second": "Zr", "second_percent": 6, "third": "Hf", "third_percent": 27, "fourth": null, "fourth_percent": 0}, "nominal_atomic_percent": {"Hf": 8.1, "O": 70.01, "Ta": 20.09, "Zr": 1.8}, "method": "One cell of this glass, which learned potentials quenched from the melt and DFT then relaxed. One cell's values scatter about the glass's. Springs kept the hot anions from pairing. So fast a quench leaves more disorder than a real glass has, and the composition may really crystallise or unmix. VASP then calculated the cells in r²SCAN+rVV10 at one k-point, without spin. A cell counts as relaxed if no force is over 0.15 eV/Å. A learned potential proposes how the ions follow a strain or a field, and directions in which it slides are pinned. That can leave one cell's modulus a fifth too high. The moduli are Voigt's averages, an upper bound. Neighbours are counted within 1.32 times the cation's usual distance to its three nearest anions, and their means are over the cations. The mean bond length averages each kind of bond's median. The formation energy is from the elements' crystals and molecules, whose runs had their own cutoff and k-meshes, with no correction. The electrons' responses are plain r²SCAN's. The spectrum is of independent electrons on a finer mesh, with the empty bands raised by HSE06's shift. Tauc's line is fitted where α is 30,000 to 200,000 per cm, and no gap is given where it ends well below the cells' lowest transitions. The index is at 633 nm, from ε∞ in a finite field, with that spectrum's dispersion.", "check_against_measurements": {"summary": "Against measurements on dense films and bulk glasses of oxides and oxynitrides, this method's mean error, and its root-mean-square error in a change, were: density 1% low and 5% (45 cases); Young's modulus 18% low and 21% (29 cases); index 1% high and 3% (34 cases); dielectric constant κ 3% low and 37% (76 cases); Tauc gap 13% low and 23% (31 cases, and 1 with no value). Over amorphous materials of all sorts, they were 1% high and 2% for 50 bond lengths, and 1% high and 13% for 53 coordination numbers. No formation energy or thermal conductivity was compared.", "properties": {"density": {"bar": "met", "least_change_taken_as_resolved": "12%"}, "Young's modulus": {"bar": "missed, with an error in a change of 21% (23% among films), against a bar of 11% and 64% for predicting no change", "least_change_taken_as_resolved": "26%"}, "refractive index": {"bar": "missed, with an error in a change of 4.1% among films, against a bar of 3.5% and 19% for predicting no change", "least_change_taken_as_resolved": "7%"}, "dielectric constant κ": {"bar": "missed, with an error in a change of 37% (45% among films), against a bar of 15% and 90% for predicting no change", "least_change_taken_as_resolved": "57%"}, "Tauc gap": {"bar": "missed, with an error in a change of 23%, against a bar of 9% and 39% for predicting no change", "least_change_taken_as_resolved": "26%"}, "mean bond length": {"bar": "missed, with an error in a change of 2.7% among films, against a bar of 2% and 22% for predicting no change", "least_change_taken_as_resolved": "4%"}, "mean coordination number": {"bar": "missed, with an error in a change of 13% (15% among films), against a bar of 10% and 69% for predicting no change", "least_change_taken_as_resolved": "17%"}}}, "atoms_in_the_cell": {"Hf": 8, "O": 70, "Ta": 20, "Zr": 2}, "density_g_per_cm3": 8.179, "youngs_modulus_gpa": 100.923, "mean_coordination": 6.0, "mean_bond_length_angstrom": 2.025, "formation_energy_ev_per_atom": -3.242, "bulk_modulus_gpa": 72.996, "shear_modulus_gpa": 39.747, "failures": [], "structure_from_the_learned_potential": {"cubic_cell_side_angstrom": 10.985, "positions_angstrom": {"Hf": [[9.027, 4.055, 3.443], [0.75, 7.518, 3.547], [0.731, 4.28, 5.801], [7.971, 3.682, 8.561], [3.098, 4.22, 10.34], [3.815, 0.874, 1.875], [0.746, 0.407, 10.658], [5.714, 9.54, 4.015]], "O": [[4.611, 2.072, 3.426], [4.028, 10.935, 10.954], [9.249, 3.189, 1.113], [7.005, 3.72, 2.886], [2.444, 5.356, 6.47], [8.109, 7.385, 9.827], [1.198, 5.588, 4.244], [10.214, 0.139, 3.822], [2.243, 1.143, 3.694], [6.251, 10.708, 9.882], [9.087, 9.738, 8.837], [10.85, 2.873, 3.177], [10.079, 1.372, 10.092], [1.945, 1.678, 9.556], [2.407, 1.983, 6.754], [6.051, 8.818, 8.295], [5.829, 1.314, 1.401], [2.887, 7.371, 4.446], [10.696, 6.501, 10.901], [7.448, 1.984, 10.225], [7.843, 5.727, 4.155], [1.287, 4.063, 0.421], [4.585, 5.439, 10.864], [1.385, 8.065, 6.549], [9.668, 10.654, 6.35], [0.881, 10.583, 8.805], [9.808, 4.412, 9.715], [3.655, 7.367, 7.708], [1.811, 1.099, 1.313], [4.382, 10.18, 2.751], [10.081, 7.332, 4.751], [3.229, 8.313, 10.609], [9.608, 7.694, 7.225], [1.54, 10.497, 6.536], [10.017, 5.321, 2.227], [0.816, 9.415, 0.184], [3.734, 0.003, 5.442], [7.157, 7.358, 6.085], [5.909, 3.121, 8.854], [4.119, 2.601, 0.105], [7.362, 4.821, 10.161], [8.345, 2.28, 4.501], [6.434, 0.43, 4.397], [5.761, 7.553, 3.472], [2.135, 6.073, 9.733], [0.019, 2.344, 5.851], [0.571, 7.811, 8.92], [0.341, 5.435, 7.536], [6.788, 6.168, 1.346], [4.838, 5.708, 5.899], [10.316, 8.629, 2.463], [7.674, 9.38, 3.328], [5.789, 6.058, 8.388], [4.346, 1.203, 8.6], [9.797, 4.708, 5.244], [1.552, 9.373, 4.056], [3.469, 9.885, 8.339], [8.719, 5.418, 7.597], [10.425, 0.461, 1.386], [8.147, 0.981, 2.239], [3.573, 4.124, 8.464], [4.812, 2.876, 6.012], [2.51, 3.605, 4.705], [6.942, 4.065, 6.861], [4.712, 8.734, 5.674], [1.582, 7.128, 1.729], [8.753, 2.124, 7.502], [5.892, 8.228, 10.672], [4.481, 5.115, 3.248], [8.425, 10.04, 0.523]], "Ta": [[5.425, 1.604, 10.07], [1.434, 7.702, 10.954], [1.931, 6.63, 7.872], [4.521, 9.46, 9.852], [2.507, 0.641, 8.086], [3.236, 5.54, 4.639], [2.653, 9.287, 5.525], [7.686, 9.284, 9.882], [5.522, 7.518, 7.056], [8.865, 6.468, 5.861], [3.457, 1.893, 5.125], [9.396, 1.461, 5.919], [9.152, 10.023, 2.469], [8.795, 1.506, 0.433], [10.538, 4.673, 0.51], [6.602, 1.812, 3.146], [6.254, 5.857, 3.067], [0.529, 1.214, 2.915], [6.232, 6.221, 10.444], [5.155, 4.229, 7.291]], "Zr": [[9.836, 6.454, 8.928], [10.83, 9.432, 7.455]]}}, "structure_relaxed_by_dft": {"cubic_cell_side_angstrom": 10.883, "positions_angstrom": {"Hf": [[8.954, 4.014, 3.415], [0.756, 7.44, 3.498], [0.782, 4.121, 5.765], [7.925, 3.599, 8.488], [3.033, 4.13, 10.271], [3.786, 0.852, 1.842], [0.783, 0.475, 10.546], [5.695, 9.399, 3.972]], "O": [[4.57, 2.055, 3.381], [3.94, 10.814, 10.817], [9.139, 3.17, 1.177], [6.913, 3.689, 2.827], [2.521, 5.249, 6.397], [8.041, 7.307, 9.731], [1.187, 5.552, 4.253], [10.066, 0.112, 3.809], [2.254, 1.062, 3.698], [6.174, 10.631, 9.772], [9.037, 9.655, 8.758], [10.784, 2.854, 3.2], [9.987, 1.413, 10.009], [1.938, 1.783, 9.425], [2.276, 2.175, 6.666], [6.027, 8.794, 8.188], [5.799, 1.236, 1.379], [2.865, 7.354, 4.383], [10.585, 6.46, 10.832], [7.378, 1.982, 10.129], [7.761, 5.639, 4.16], [1.271, 3.992, 0.507], [4.539, 5.356, 10.781], [1.424, 7.999, 6.504], [9.445, 10.415, 6.251], [0.885, 10.56, 8.697], [9.741, 4.334, 9.646], [3.669, 7.276, 7.702], [1.802, 1.163, 1.325], [4.302, 10.072, 2.804], [9.997, 7.289, 4.706], [3.218, 8.198, 10.461], [9.562, 7.585, 7.181], [1.395, 10.475, 6.398], [9.942, 5.328, 2.27], [0.861, 9.383, 0.187], [3.645, 0.117, 5.66], [7.145, 7.377, 5.998], [5.849, 3.099, 8.754], [4.085, 2.553, 0.156], [7.303, 4.735, 10.087], [8.196, 2.27, 4.453], [6.367, 0.401, 4.429], [5.678, 7.438, 3.459], [2.087, 5.973, 9.682], [10.811, 2.213, 5.782], [0.608, 7.74, 8.849], [0.392, 5.322, 7.463], [6.78, 6.148, 1.343], [4.874, 5.76, 5.782], [10.237, 8.489, 2.367], [7.613, 9.245, 3.269], [5.786, 6.026, 8.292], [4.281, 1.207, 8.48], [9.755, 4.635, 5.213], [1.5, 9.332, 3.982], [3.367, 9.798, 8.169], [8.658, 5.333, 7.534], [10.351, 0.456, 1.383], [8.085, 0.945, 2.259], [3.557, 4.117, 8.407], [4.755, 2.977, 5.897], [2.458, 3.573, 4.536], [6.901, 4.011, 6.786], [4.64, 8.722, 5.635], [1.636, 7.018, 1.721], [8.584, 1.977, 7.44], [5.832, 8.158, 10.543], [4.406, 5.023, 3.153], [8.334, 9.998, 0.495]], "Ta": [[5.372, 1.595, 9.967], [1.431, 7.643, 10.864], [1.948, 6.521, 7.82], [4.459, 9.369, 9.66], [2.457, 0.713, 7.916], [3.199, 5.511, 4.563], [2.587, 9.254, 5.478], [7.596, 9.196, 9.753], [5.497, 7.472, 6.931], [8.813, 6.375, 5.798], [3.427, 1.929, 5.069], [9.206, 1.334, 5.835], [9.088, 9.897, 2.412], [8.697, 1.474, 0.453], [10.432, 4.63, 0.555], [6.548, 1.777, 3.152], [6.184, 5.74, 3.031], [0.536, 1.178, 2.937], [6.179, 6.148, 10.364], [5.125, 4.272, 7.232]], "Zr": [[9.758, 6.376, 8.865], [10.712, 9.345, 7.387]]}}, "run_times": ["melt and quench on the learned potential PET-MAD-S 1.6 (with VASP's single points, to correct its pressure), 6 runs (97 to 100 atoms): 6,221 to 8,912 s each on 4 vCPUs (AMD EPYC).", "r²SCAN+rVV10 relaxation in VASP, 6 runs (97 to 100 atoms): 401 to 3,791 s each on 16 vCPUs (AMD EPYC, Intel Xeon).", "r²SCAN response to a field in VASP, 4 runs (97 to 100 atoms): 1,507 to 2,448 s each on 16 vCPUs (AMD EPYC, Intel Xeon).", "r²SCAN+rVV10 force constants in VASP, 4 runs (97 to 100 atoms): 565 to 822 s each on 16 vCPUs (AMD EPYC, Intel Xeon).", "r²SCAN+rVV10 elastic constants in VASP, 6 runs (97 to 100 atoms): 974 to 1,823 s each on 16 vCPUs (AMD EPYC, Intel Xeon).", "HSE06 levels in VASP, 4 runs (97 to 100 atoms): 230 to 399 s each on 16 vCPUs (AMD EPYC, Intel Xeon).", "r²SCAN optical spectrum in VASP, 4 runs (97 to 100 atoms): 597 to 923 s each on 16 vCPUs (AMD EPYC, Intel Xeon)."]}